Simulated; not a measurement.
{"formula": "Y2Rh4Ge3Sb", "space_group": "P-4m2", "property": "relaxed structure and formation energy", "method": {"name": "r²SCAN", "program": "dft", "known_error": "On alloys and other crystals with few anions or none in our tests, it missed measured formation enthalpies by 0.05 eV per atom and volumes by 1.5% on average. Its competing phases and elements may have used any of our builds. Put on one zero, their energies agreed within 0.13 meV per atom in nine of ten, but about one magnetic run in fifty ended in another state."}, "notes": ["A learned potential took the relaxation's first steps, and DFT finished it. No distortion of lower symmetry was looked for, except any that an order of spins or orbitals brings, so the crystal may be unstable against one.", "The values with spin–orbit coupling rest on a further run, with no atom moved. All the others leave it out.", "The hull is built from a list of measured and predicted phases of these elements, in the same method. Most of those were relaxed by a learned potential and then loosely by DFT, which in a few left the potential's cell as it was.", "In our tests the cohesive energies of 22 transition metals missed by 0.4 eV per atom on average, and a compound carries its elements' errors in proportion.", "The states at the Fermi level are averaged over about 0.1 eV.", "A label such as Rh1 counts that element's sites, in the structure's order.", "Our list of phases has no other structure of this formula, so none was compared."], "values": {"formation_energy_eV_per_atom": -0.863, "energy_above_hull_meV_per_atom": 85, "cohesive_energy_eV_per_atom": 5.28, "band_gap_eV": 0.0, "states_at_fermi_level_per_eV_per_atom": 0.4, "unenhanced_sommerfeld_coefficient_mJ_per_K2_per_mol_of_atoms": 0.94, "density_g_per_cm3": 8.44, "volume_Å3_per_atom": 18.28, "magnetic_order": "none", "formation_energy_with_spin_orbit_eV_per_atom": -0.859, "band_gap_with_spin_orbit_eV": 0.0, "states_at_fermi_level_with_spin_orbit_per_eV_per_atom": 0.4, "dimensions_of_bonding": 3, "is_polar": false, "nearest_neighbours_Å": {"Rh–Ge": 2.41, "Rh–Sb": 2.55, "Y–Ge": 3.21}, "neighbours": {"Y": "6 Ge (4 at 3.21 and 2 at 3.39 Å), 8 Rh (4 at 3.22 and 4 at 3.26 Å) and 2 Sb at 3.39 Å [1 more Ge at 3.80 Å]", "Rh1 and Rh2": "4 Ge at 2.48 Å, 4 Rh at 2.98 Å and 4 Y at 3.26 Å", "Rh3": "3 Ge (1 at 2.41 and 2 at 2.55 Å), 2 Sb at 2.55 Å and 4 Y at 3.22 Å", "Ge1": "4 Rh at 2.55 Å, 4 Sb at 2.98 Å and 4 Y at 3.39 Å [distorted cuboctahedron]", "Ge2": "5 Rh (1 at 2.41 and 4 at 2.48 Å) and 4 Y at 3.21 Å [1 more Y at 3.80 Å]", "Sb": "4 Rh at 2.55 Å, 4 Ge at 2.98 Å and 4 Y at 3.39 Å [distorted cuboctahedron]"}, "shortest_distances_of_other_pairs_Å": {"Ge–Ge": 3.96}, "lowest_mixture_of_other_formulas": [{"formula": "YRh6Ge4", "space_group": "P-6m2", "share_of_atoms": 0.55, "formation_energy_eV_per_atom": -0.78, "structure_is_by_analogy": true}, {"formula": "YRh2Ge2", "space_group": "I4/mmm", "share_of_atoms": 0.25, "formation_energy_eV_per_atom": -0.955, "structure_is_from": "the Materials Project"}, {"formula": "YSb", "space_group": "Fm-3m", "share_of_atoms": 0.2, "formation_energy_eV_per_atom": -1.399, "structure_is_from": "the Materials Project"}], "energy_above_that_mixture_meV_per_atom": 85}, "structure": {"cell": {"a": 4.211, "c": 10.312}, "sites": [["Y", "2g", 0, 0.5, 0.242], ["Rh", "1a", 0, 0, 0], ["Rh", "1b", 0.5, 0.5, 0], ["Rh", "2g", 0, 0.5, 0.6396], ["Ge", "1c", 0.5, 0.5, 0.5], ["Ge", "2g", 0, 0.5, 0.8731], ["Sb", "1d", 0, 0, 0.5]], "relaxed_in": "r²SCAN", "before_relaxation": {"source": "a calculated one from the Alexandria database", "space_group": "P-4m2", "cell": {"a": 4.214, "c": 10.539}, "sites": [["Y", "2g", 0, 0.5, 0.2401], ["Rh", "1a", 0, 0, 0], ["Rh", "1b", 0.5, 0.5, 0], ["Rh", "2g", 0, 0.5, 0.6436], ["Ge", "1c", 0.5, 0.5, 0.5], ["Ge", "2g", 0, 0.5, 0.8735], ["Sb", "1d", 0, 0, 0.5]]}}, "notes_on_the_results": {"notes": ["The formation energy is relative to hcp Y (ferromagnetic in r²SCAN, unlike the real metal; the moments lower that metal by about 40 meV per Y atom), fcc Rh, diamond Ge and rhombohedral Sb.", "No lower state came from starting with parallel spins."]}, "run_times": {"relaxation_and_ground_state": ["The learned potential PET-MAD, first guess at the structure, which DFT may not use (10 atoms): 19 s on 4 vCPUs (AMD EPYC).", "r²SCAN single point, 5 runs (10 atoms): from 13 s (196 k-points, light settings) to 27 s (486 k-points) on 4 vCPUs, summing to 97 s.", "r²SCAN relaxation (10 atoms, 200 k-points, 5 steps): 29 s on 4 vCPUs (AMD EPYC).", "r²SCAN single point with band energies (10 atoms, 256 k-points, bands at 126 k-points): 12 s on 16 vCPUs (AMD EPYC).", "r²SCAN single point with density of states (10 atoms, 147 k-points, 1,176-point k-mesh for the density of states): 30 s on 4 vCPUs (Intel Xeon).", "r²SCAN+SOC single point with density of states (10 atoms, 147 k-points, 1,176-point k-mesh for the density of states): 27 s on 16 vCPUs (AMD EPYC).", "Together these used 22 vCPU-minutes."]}}